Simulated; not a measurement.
{"material": "amorphous SiO₂/largely crystalline HfO₂ with an oxide layer of 50% C and 50% Ca", "family": "dipole layers between amorphous silica and largely crystalline hafnia", "design": {"dopant": "C", "codopant": "Ca", "share": 50}, "added_cations_1e14_per_cm2": {"C": 3.63, "Ca": 3.63}, "method": "Learned potentials made this structure. NEP89 quenched the two films, and PET-MAD relaxed them, and then, with every mass set to 25 u, melted the middle of the stack at 5000 K, held it at 3200 K for 4.5 ps, cooled it to 1400 K in 9 ps and then to 100 K, and relaxed it. r²SCAN at 500 eV (PAW, Γ point, dipole correction) then relaxed it for up to 12 steps, towards 0.12 eV/Å. Atoms tagged 0 stayed where the potentials put them, and those tagged 2 moved as one body. The undoped stacks' and crystalline oxides' values were calculated beforehand in the DFT code, with the same PAW files. A threshold shift is the vacuum step of a blank, which is the same stack with a layer of HfO₂, less this stack's. In trials with C alone, no chain of bonds joined the silica to the hafnia in 12 of 16 cells. The shift of such a cell is that of two separate faces with the oxide between them, and not of a bonded gate stack. About half of the carbon was free CO₂.", "check_against_measurements": "This method missed its check: for six elements, differences between mean shifts were 0.32 V off, where 0.25 was allowed and predicting no change gives 0.44. That supports a large change's direction, and not its size. The other quantities are unchecked. No measured shift was compared for C. No measured shift was compared for Ca.", "limits": "There is no silicon channel, gate metal or fixed charge, and the layer was put at the interface by hand. The potentials have no explicit long-range electrostatics. PET-MAD's energies favour large dipoles more than r²SCAN's do, so it probably exaggerates differences between layers. The slab's free faces can set its gap. The melt's height is fixed by an assumed volume for each oxide, which the added thickness mostly repeats.", "note": "This is one small glass. Its step scatters from glass to glass by 0.6 to 1.2 V, depending on the layer, so only the mean of many is a prediction. A state's shares are as the DFT code divides it among the atoms, and another division would give other shares.", "zero_of_the_shifts": "The blank only adds HfO₂ to HfO₂, which should shift nothing, yet its vacuum step lies 0.26 ± 0.05 V from that of the stack with no layer, for an unknown cause. So the zero of these shifts is unsure by about that much, and those from the blank were mostly more negative than the measured ones.", "threshold_shift_of_all_cells_V": {"mean": -0.777, "standard_error": 0.092, "cells": 124, "mean_from_the_stack_with_no_layer": -0.517}, "r2SCAN": {"vacuum_step_hafnia_less_silica_eV": -1.194, "slab_gap_eV": 4.046, "highest_filled_state_shares": {"O": 0.94, "Si": 0.03, "Hf": 0.0, "C": 0.0, "Ca": 0.03}, "lowest_empty_state_shares": {"O": 0.42, "Si": 0.0, "Hf": 0.56, "C": 0.01, "Ca": 0.01}, "threshold_shift_V": -0.234, "largest_force_left_eV_per_angstrom": 5.836, "dopants": {"C": {"effective_coordination_number": 2.72, "oxygen_bond_angstrom": 1.249, "share_of_its_oxygens_on_Si": 0.0, "share_of_its_oxygens_on_Hf": 0.45}, "Ca": {"effective_coordination_number": 4.85, "oxygen_bond_angstrom": 2.339, "share_of_its_oxygens_on_Si": 0.48, "share_of_its_oxygens_on_Hf": 0.33}}, "Si_O_Si_bridges": 47, "oxygens_on_one_Si": 3, "O_O_bonds": 0}, "structure_from_the_learned_potentials": {"cell_angstrom": [10.5, 10.5, 30.0], "elements": "O Si Si Si O O O Si O O O Si Si O Si O Si Si Si O Si O O Si O O O Si Si O O O O O Si O O Si O O Si O O O O Si O O Si O O O O Si O Si O O O Si Si O O Si O O O O O O O O O O O O O O O Hf O O O Hf O O O Hf O O Hf O Hf O O O O Hf O O O Hf O O Hf O O Hf Hf Hf O O O Hf O Hf O O O O O Hf Hf Hf Hf O O O Hf Hf O O Hf O O O Hf Hf Hf O Hf O O O O O O O O O C C O O C O Ca O O Ca Ca O Ca C", "tags": "00111100000110111001000110100110001110100111110011010100111110001101111012212111111212121221211121122221122121122121221212122111122212221121222111111111111111111111", "positions_angstrom": [[3.377, 3.662, 6.139], [4.443, 4.417, 7.123], [7.336, 6.777, 9.128], [5.167, 0.518, 12.879], [5.91, 5.354, 12.727], [3.839, 7.04, 12.915], [4.053, 10.207, 8.588], [3.452, 9.07, 7.585], [10.32, 10.194, 5.953], [0.429, 7.787, 7.236], [9.6, 4.135, 7.451], [4.661, 8.369, 12.428], [5.028, 9.973, 9.958], [0.727, 4.237, 5.496], [3.549, 2.808, 12.486], [5.201, 0.527, 11.221], [7.742, 8.266, 12.76], [1.226, 7.245, 8.585], [0.24, 4.218, 8.569], [2.358, 9.082, 15.716], [5.361, 7.169, 7.068], [0.87, 9.965, 8.408], [9.397, 2.346, 5.462], [8.157, 0.353, 14.153], [0.682, 1.407, 10.234], [4.699, 8.564, 6.681], [9.068, 0.007, 9.693], [9.644, 3.925, 5.864], [10.428, 0.563, 9.083], [4.6, 8.617, 10.813], [8.355, 8.023, 9.041], [4.219, 6.012, 7.0], [7.773, 5.666, 8.095], [6.551, 6.678, 6.076], [0.956, 2.776, 11.098], [4.395, 3.042, 11.089], [10.272, 3.786, 10.03], [0.819, 9.331, 6.908], [4.45, 1.856, 13.423], [2.749, 7.837, 8.423], [1.814, 3.294, 6.342], [7.903, 8.943, 11.344], [8.56, 9.222, 13.772], [4.223, 9.711, 13.216], [3.484, 4.35, 13.119], [4.333, 5.554, 12.425], [6.019, 4.172, 6.731], [0.948, 5.666, 8.681], [7.966, 9.389, 9.816], [6.524, 9.925, 9.328], [9.992, 1.498, 7.83], [8.293, 6.671, 12.833], [1.41, 1.772, 5.932], [3.66, 4.133, 10.16], [2.364, 9.515, 6.457], [7.235, 5.285, 6.586], [6.576, 0.387, 13.665], [2.073, 3.986, 10.534], [0.733, 7.62, 10.073], [9.14, 3.162, 13.167], [7.372, 5.455, 12.057], [4.112, 3.984, 8.648], [5.928, 7.349, 8.595], [10.37, 1.303, 6.248], [7.256, 6.069, 10.573], [0.067, 3.355, 12.377], [1.483, 3.366, 7.94], [8.683, 0.39, 15.653], [6.164, 8.092, 12.966], [8.814, 1.545, 13.216], [4.05, 5.582, 10.809], [8.346, 4.826, 5.469], [7.816, 5.727, 17.011], [3.373, 5.35, 22.72], [10.372, 0.099, 22.717], [5.52, 5.852, 17.096], [6.872, 7.877, 22.53], [3.526, 6.934, 18.809], [1.908, 0.273, 17.047], [3.372, 8.176, 20.446], [5.055, 6.763, 20.904], [1.633, 1.504, 20.859], [5.122, 9.33, 20.704], [10.373, 3.876, 24.106], [10.266, 9.445, 18.648], [8.621, 2.582, 24.477], [8.583, 1.47, 20.863], [1.622, 1.213, 23.0], [3.386, 1.567, 18.946], [5.121, 7.835, 24.486], [3.373, 3.874, 24.103], [6.845, 9.591, 18.852], [5.124, 1.212, 23.0], [4.075, 10.128, 16.661], [1.697, 6.724, 20.704], [6.878, 1.537, 18.884], [3.371, 2.623, 22.517], [8.565, 0.228, 19.208], [5.157, 1.485, 20.836], [1.626, 5.022, 24.537], [3.372, 0.096, 22.714], [8.622, 6.468, 23.017], [1.622, 2.582, 24.471], [1.557, 2.703, 15.335], [1.828, 5.679, 18.888], [8.623, 10.279, 24.534], [10.373, 5.352, 22.725], [6.852, 8.253, 20.47], [10.371, 9.132, 24.113], [1.641, 0.239, 19.166], [3.363, 9.582, 19.002], [5.122, 2.581, 24.472], [10.365, 2.627, 22.519], [8.39, 5.628, 19.093], [5.123, 5.021, 24.536], [10.343, 8.046, 20.297], [10.363, 7.879, 22.531], [8.62, 7.836, 24.492], [10.331, 1.468, 18.897], [6.871, 2.625, 22.518], [8.669, 9.288, 20.633], [8.622, 1.215, 23.003], [6.848, 2.877, 20.366], [5.124, 6.464, 23.014], [6.874, 3.874, 24.105], [8.619, 6.755, 20.845], [1.497, 9.246, 20.588], [1.403, 4.011, 20.115], [5.094, 0.261, 19.206], [3.372, 9.13, 24.109], [6.874, 5.35, 22.722], [1.624, 10.277, 24.531], [10.38, 2.744, 20.445], [5.121, 10.277, 24.532], [1.62, 7.836, 24.484], [8.624, 5.023, 24.538], [5.141, 5.497, 19.256], [3.322, 2.96, 20.335], [6.872, 9.13, 24.112], [5.071, 3.995, 20.696], [1.622, 6.465, 23.014], [6.873, 0.097, 22.717], [3.37, 7.875, 22.529], [8.835, 3.993, 20.236], [9.105, 3.887, 14.564], [10.48, 7.393, 16.162], [6.799, 6.879, 19.067], [2.151, 2.121, 12.137], [3.45, 4.404, 18.799], [6.665, 6.883, 15.52], [6.658, 6.162, 16.54], [0.948, 6.568, 15.943], [0.907, 3.878, 17.224], [1.894, 6.455, 16.877], [1.232, 3.306, 16.256], [10.32, 6.409, 18.892], [10.457, 9.645, 16.216], [6.784, 4.327, 18.959], [8.11, 4.047, 12.159], [0.582, 5.794, 11.159], [4.005, 7.621, 16.48], [0.976, 5.863, 14.917], [8.997, 5.966, 15.02], [2.831, 10.017, 16.456]]}, "structure_after_r2SCAN": {"cell_angstrom": [10.5, 10.5, 30.0], "elements": "O Si Si Si O O O Si O O O Si Si O Si O Si Si Si O Si O O Si O O O Si Si O O O O O Si O O Si O O Si O O O O Si O O Si O O O O Si O Si O O O Si Si O O Si O O O O O O O O O O O O O O O Hf O O O Hf O O O Hf O O Hf O Hf O O O O Hf O O O Hf O O Hf O O Hf Hf Hf O O O Hf O Hf O O O O O Hf Hf Hf Hf O O O Hf Hf O O Hf O O O Hf Hf Hf O Hf O O O O O O O O O C C O O C O Ca O O Ca Ca O Ca C", "tags": "00111100000110111001000110100110001110100111110011010100111110001101111012212111111212121221211121122221122121122121221212122111122212221121222111111111111111111111", "positions_angstrom": [[3.377, 3.662, 6.139], [4.443, 4.417, 7.123], [7.296, 6.723, 9.167], [4.739, 0.536, 12.947], [5.723, 5.475, 12.771], [3.695, 7.102, 12.939], [4.053, 10.207, 8.588], [3.452, 9.07, 7.585], [10.32, 10.194, 5.953], [0.429, 7.787, 7.236], [9.6, 4.135, 7.451], [4.405, 8.434, 12.319], [4.875, 9.984, 10.022], [0.727, 4.237, 5.496], [3.319, 2.914, 12.514], [4.874, 0.535, 11.306], [7.584, 8.416, 12.85], [1.226, 7.245, 8.585], [0.24, 4.218, 8.569], [1.724, 9.461, 15.106], [5.361, 7.169, 7.068], [0.87, 9.965, 8.408], [9.397, 2.346, 5.462], [7.542, 0.447, 14.469], [0.68, 1.376, 10.235], [4.699, 8.564, 6.681], [9.027, -0.004, 9.606], [9.644, 3.925, 5.864], [10.428, 0.563, 9.083], [4.169, 8.665, 10.74], [8.296, 7.959, 9.277], [4.219, 6.012, 7.0], [7.773, 5.666, 8.095], [6.551, 6.678, 6.076], [0.764, 2.797, 11.053], [4.249, 3.105, 11.156], [10.204, 3.758, 10.01], [0.819, 9.331, 6.908], [4.098, 1.9, 13.486], [2.749, 7.837, 8.423], [1.814, 3.294, 6.342], [8.296, 9.063, 11.569], [8.091, 9.381, 14.078], [3.895, 9.656, 13.252], [3.304, 4.449, 13.142], [4.155, 5.618, 12.419], [6.019, 4.172, 6.731], [0.948, 5.666, 8.681], [8.013, 9.37, 10.018], [6.473, 9.828, 9.735], [9.992, 1.498, 7.83], [8.015, 6.792, 12.905], [1.41, 1.772, 5.932], [3.547, 4.155, 10.136], [2.364, 9.515, 6.457], [7.235, 5.285, 6.586], [6.066, 0.43, 13.84], [1.967, 4.0, 10.523], [0.745, 7.663, 10.059], [8.936, 3.041, 13.289], [7.192, 5.537, 12.112], [4.112, 3.984, 8.648], [5.928, 7.349, 8.595], [10.37, 1.303, 6.248], [7.152, 5.916, 10.564], [-0.306, 3.078, 12.303], [1.483, 3.366, 7.94], [7.835, 0.506, 16.066], [6.014, 8.367, 12.493], [8.383, 1.505, 13.521], [3.89, 5.625, 10.808], [8.346, 4.826, 5.469], [7.082, 6.263, 16.306], [2.626, 5.901, 21.965], [9.625, 0.65, 21.962], [4.795, 6.271, 16.406], [6.124, 8.428, 21.775], [2.757, 7.459, 18.057], [1.195, 0.708, 16.306], [2.633, 8.701, 19.706], [4.3, 7.3, 20.161], [0.887, 2.037, 20.123], [4.388, 9.873, 19.94], [9.626, 4.427, 23.351], [9.742, 9.871, 17.887], [7.874, 3.133, 23.722], [7.834, 2.001, 20.04], [0.875, 1.763, 22.245], [2.623, 2.106, 18.199], [4.374, 8.385, 23.73], [2.626, 4.425, 23.348], [6.024, 10.114, 18.011], [4.377, 1.762, 22.245], [3.392, 10.62, 16.009], [0.949, 7.253, 19.972], [6.119, 2.082, 18.066], [2.624, 3.174, 21.761], [7.798, 0.777, 18.126], [4.426, 2.018, 20.068], [0.879, 5.573, 23.782], [2.625, 0.647, 21.959], [7.875, 7.019, 22.262], [0.874, 3.133, 23.716], [1.457, 3.403, 15.37], [1.102, 6.178, 18.178], [7.876, 10.83, 23.779], [9.626, 5.903, 21.969], [6.128, 8.844, 19.687], [9.624, 9.682, 23.357], [0.89, 0.734, 18.456], [2.602, 10.108, 18.289], [4.375, 3.132, 23.717], [9.618, 3.178, 21.764], [7.672, 6.176, 18.435], [4.376, 5.572, 23.78], [9.641, 8.605, 19.55], [9.616, 8.43, 21.776], [7.872, 8.386, 23.737], [9.632, 1.969, 18.125], [6.124, 3.176, 21.762], [7.942, 9.844, 19.646], [7.875, 1.766, 22.247], [6.129, 3.36, 19.611], [4.377, 7.014, 22.258], [6.127, 4.425, 23.35], [7.889, 7.32, 20.116], [0.78, 9.788, 19.936], [0.678, 4.55, 19.446], [4.321, 0.782, 18.422], [2.625, 9.681, 23.354], [6.127, 5.901, 21.967], [0.876, 10.828, 23.776], [9.635, 3.233, 19.688], [4.374, 10.828, 23.777], [0.872, 8.386, 23.729], [7.877, 5.574, 23.783], [4.397, 6.009, 18.55], [2.579, 3.481, 19.599], [6.125, 9.68, 23.356], [4.333, 4.516, 19.964], [0.875, 7.016, 22.259], [6.126, 0.648, 21.962], [2.623, 8.426, 21.774], [8.142, 4.54, 19.506], [9.178, 3.656, 14.711], [10.058, 7.428, 15.269], [6.058, 7.424, 18.331], [1.916, 2.252, 12.206], [2.712, 4.919, 18.078], [5.834, 7.544, 14.99], [5.903, 6.707, 15.902], [0.675, 6.832, 14.93], [0.201, 4.601, 16.807], [1.562, 6.667, 15.853], [0.705, 3.974, 16.012], [9.596, 6.947, 18.111], [9.941, 9.649, 15.704], [6.078, 4.878, 18.284], [7.906, 4.177, 12.547], [0.72, 5.987, 11.319], [3.513, 8.102, 15.575], [0.814, 6.379, 13.747], [8.706, 5.695, 14.811], [2.153, 10.467, 15.799]]}, "run_times": ["melt and quench of 2 cells with the learned potential PET-MAD, 64 runs (164 atoms): 2,156 to 4,932 s each on 4 vCPUs (AMD EPYC, Intel Xeon).", "r²SCAN relaxation, 125 runs (164 atoms): 141 to 1,114 s each on 16 vCPUs (AMD EPYC, Intel Xeon).", "HSE06 single point, 4 runs (164 atoms): 451 to 696 s each on 16 vCPUs (AMD EPYC)."]}